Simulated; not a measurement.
{"formula": "Ca2Au3Zn6", "space_group": "P-62m", "property": "relaxed structure and formation energy", "method": {"name": "r²SCAN", "program": "our DFT code", "known_error": "On alloys and other crystals with few anions or none in our tests, it missed measured formation enthalpies by 0.05 eV per atom and volumes by 1.5% on average. Its competing phases and elements may have used any of our builds. Put on one zero, their energies agreed within 0.13 meV per atom in nine of ten, but about one magnetic run in fifty ended in another state."}, "notes": ["A learned potential took the relaxation's first steps, and DFT finished it. No distortion of lower symmetry was looked for, except any that an order of spins or orbitals brings, so the crystal may be unstable against one.", "The values with spin–orbit coupling rest on a further run, with no atom moved. All the others leave it out. In our tests on six compounds, our DFT code and VASP differed by 0.01 eV per atom on average in the coupling's effect on the formation energy.", "The hull is built from a list of measured and predicted phases of these elements, in the same method. Most of those were relaxed by a learned potential and then loosely by DFT, which in a few left the potential's cell as it was.", "In our tests the cohesive energies of 22 transition metals missed by 0.4 eV per atom on average, and a compound carries its elements' errors in proportion.", "The states at the Fermi level are averaged over about 0.1 eV.", "A label such as Zn1 counts that element's sites, in the structure's order.", "The formation energy is relative to fcc Ca, fcc Au and hcp Zn.", "Our list of phases has no other structure of this formula, so none was compared."], "values": {"formation_energy_eV_per_atom": -0.427, "energy_above_hull_meV_per_atom": 44, "cohesive_energy_eV_per_atom": 2.54, "band_gap_eV": 0.0, "states_at_fermi_level_per_eV_per_atom": 0.35, "unenhanced_sommerfeld_coefficient_mJ_per_K2_per_mol_of_atoms": 0.82, "density_g_per_cm3": 8.34, "volume_Å3_per_atom": 19.24, "magnetic_order": "none", "formation_energy_with_spin_orbit_eV_per_atom": -0.44, "band_gap_with_spin_orbit_eV": 0.0, "states_at_fermi_level_with_spin_orbit_per_eV_per_atom": 0.37, "dimensions_of_bonding": 3, "is_polar": false, "nearest_neighbours_Å": {"Zn–Zn": 2.52, "Au–Zn": 2.56, "Ca–Au": 3.13}, "neighbours": {"Ca": "6 Au at 3.13 Å and 9 Zn (3 at 3.32 and 6 at 3.48 Å)", "Au": "5 Zn (1 at 2.56, 2 at 2.58 and 2 at 2.73 Å) and 4 Ca at 3.13 Å", "Zn1": "6 Zn (2 at 2.52 and 4 at 2.77 Å), 2 Au at 2.58 Å and 2 Ca at 3.32 Å", "Zn2": "3 Au (1 at 2.56 and 2 at 2.73 Å), 4 Zn at 2.77 Å and 4 Ca at 3.48 Å"}, "lowest_mixture_of_other_formulas": [{"formula": "CaAu2Zn4", "space_group": "P4_2/mnm", "share_of_atoms": 0.47, "formation_energy_eV_per_atom": -0.439, "structure_is_from": "Alexandria"}, {"formula": "Ca3Au4Zn4", "space_group": "Immm", "share_of_atoms": 0.381, "formation_energy_eV_per_atom": -0.619, "structure_is_by_analogy": true}, {"formula": "Ca4Zn51", "space_group": "R-3", "share_of_atoms": 0.149, "formation_energy_eV_per_atom": -0.196, "structure_is_from": "the Materials Project"}], "energy_above_that_mixture_meV_per_atom": 44}, "structure": {"cell": {"a": 7.795, "c": 4.023}, "sites": [["Ca", "2c", "1/3", "2/3", 0], ["Au", "3g", 0.3939, 0, 0.5], ["Zn", "3f", 0.1867, 0, 0], ["Zn", "3g", 0.7228, 0, 0.5]], "relaxed_in": "r²SCAN", "before_relaxation": {"source": "a calculated one from the Alexandria database", "space_group": "P-62m", "cell": {"a": 7.932, "c": 4.031}, "sites": [["Ca", "2c", "1/3", "2/3", 0], ["Au", "3g", 0.396, 0, 0.5], ["Zn", "3f", 0.1866, 0, 0], ["Zn", "3g", 0.7236, 0, 0.5]]}}, "notes_on_the_results": {"notes": ["No lower state came from starting with parallel spins."]}, "run_times": {"relaxation_and_ground_state": ["The learned potential PET-MAD, first guess at the structure, which DFT may not use (11 atoms): 10 s on 4 vCPUs (AMD EPYC).", "Our DFT code, r²SCAN single point, 5 runs (11 atoms): from 12 s (225 k-points, light settings) to 27 s (588 k-points) on 4 vCPUs (AMD EPYC), summing to 1.8 min.", "Our DFT code, r²SCAN relaxation, 2 runs (11 atoms): 9 s (225 k-points, 5 steps) and 19 s (588 k-points, 7 steps) on 16 vCPUs (AMD EPYC).", "Our DFT code, r²SCAN single point with band energies (11 atoms, 250 k-points, bands at 120 k-points): 17 s on 16 vCPUs (AMD EPYC).", "Our DFT code, r²SCAN single point with density of states (11 atoms, 112 k-points, 896-point k-mesh for the density of states): 30 s on 4 vCPUs (AMD EPYC).", "Our DFT code, r²SCAN+SOC single point with density of states (11 atoms, 112 k-points, 896-point k-mesh for the density of states): 38 s on 16 vCPUs (AMD EPYC).", "Together these used 32 vCPU-minutes."]}}